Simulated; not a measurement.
{"material": "amorphous SiO₂/largely crystalline HfO₂ with an oxide layer of 75% Nb and 25% Ba", "family": "dipole layers between amorphous silica and largely crystalline hafnia", "design": {"dopant": "Nb", "codopant": "Ba", "share": 25}, "added_cations_1e14_per_cm2": {"Ba": 1.81, "Nb": 5.44}, "method": "Learned potentials made this structure. NEP89 quenched the two films, and PET-MAD relaxed them, and then, with every mass set to 25 u, melted the middle of the stack at 5000 K, held it at 3200 K for 4.5 ps, cooled it to 1400 K in 9 ps and then to 100 K, and relaxed it. r²SCAN at 500 eV (PAW, Γ point, dipole correction) then relaxed it for up to 12 steps, towards 0.12 eV/Å. Atoms tagged 0 stayed where the potentials put them, and those tagged 2 moved as one body. The undoped stacks' and crystalline oxides' values were calculated beforehand in the DFT code, with the same PAW files. A threshold shift is the vacuum step of a blank, which is the same stack with a layer of HfO₂, less this stack's.", "check_against_measurements": "This method missed its check: for six elements, differences between mean shifts were 0.32 V off, where 0.25 was allowed and predicting no change gives 0.44. That supports a large change's direction, and not its size. The other quantities are unchecked. No measured shift was compared for Ba. No measured shift was compared for Nb.", "limits": "There is no silicon channel, gate metal or fixed charge, and the layer was put at the interface by hand. The potentials have no explicit long-range electrostatics. PET-MAD's energies favour large dipoles more than r²SCAN's do, so it probably exaggerates differences between layers. The slab's free faces can set its gap. The melt's height is fixed by an assumed volume for each oxide, which the added thickness mostly repeats.", "note": "This is one small glass. Its step scatters from glass to glass by 0.6 to 1.2 V, depending on the layer, so only the mean of many is a prediction. A state's shares are as the DFT code divides it among the atoms, and another division would give other shares.", "zero_of_the_shifts": "The blank only adds HfO₂ to HfO₂, which should shift nothing, yet its vacuum step lies 0.26 ± 0.05 V from that of the stack with no layer, for an unknown cause. So the zero of these shifts is unsure by about that much, and those from the blank were mostly more negative than the measured ones.", "threshold_shift_of_all_cells_V": {"mean": -0.672, "standard_error": 0.066, "cells": 127, "mean_from_the_stack_with_no_layer": -0.406}, "r2SCAN": {"vacuum_step_hafnia_less_silica_eV": -0.471, "slab_gap_eV": 3.076, "highest_filled_state_shares": {"O": 0.94, "Si": 0.0, "Hf": 0.05, "Nb": 0.01, "Ba": 0.0}, "lowest_empty_state_shares": {"O": 0.31, "Si": 0.0, "Hf": 0.05, "Nb": 0.64, "Ba": 0.0}, "threshold_shift_V": -1.358, "largest_force_left_eV_per_angstrom": 0.434, "dopants": {"Ba": {"effective_coordination_number": 4.96, "oxygen_bond_angstrom": 2.662, "share_of_its_oxygens_on_Si": 0.25, "share_of_its_oxygens_on_Hf": 0.67}, "Nb": {"effective_coordination_number": 4.84, "oxygen_bond_angstrom": 1.936, "share_of_its_oxygens_on_Si": 0.14, "share_of_its_oxygens_on_Hf": 0.71}}, "Si_O_Si_bridges": 45, "oxygens_on_one_Si": 6, "O_O_bonds": 0}, "structure_from_the_learned_potentials": {"cell_angstrom": [10.5, 10.5, 30.0], "elements": "O O Si O O Si O O O O Si Si O Si O O Si Si Si O Si O O O Si Si O O O O Si Si O O O O Si O O O O O Si O Si Si O Si O O O O Si O O O O O O O O Si O Si Si Si O O Si O O O O O Hf O O O O O O Hf Hf Hf Hf O Hf Hf O O O O O O O Hf O Hf O O O O O O Hf O Hf Hf O O Hf O Hf O O O O O Hf Hf Hf O O Hf O O O Hf O O O Hf Hf O O Hf O O O O Hf Hf O O Nb Nb Nb Nb O O Nb O O O O O Ba O O O O Nb O O O O O Ba O", "tags": "1001110011011110011100101001010001101000000101000011000101100111111101012112212121111221111122222121122112221122212211111111222211122122121122221111111111111111111111111", "positions_angstrom": [[8.408, 4.055, 12.294], [4.109, 6.675, 7.522], [1.584, 4.051, 8.046], [8.958, 9.414, 12.201], [6.833, 5.891, 11.271], [1.631, 4.293, 11.216], [2.352, 7.379, 5.769], [8.678, 5.124, 7.663], [3.496, 2.08, 10.047], [8.794, 3.524, 9.766], [1.629, 8.667, 6.49], [8.08, 5.733, 12.253], [0.266, 8.589, 10.491], [1.662, 8.818, 9.684], [6.847, 0.53, 11.969], [1.655, 8.47, 8.116], [7.398, 9.168, 8.579], [4.63, 9.596, 14.522], [8.238, 0.078, 11.339], [2.852, 3.582, 12.03], [3.836, 0.393, 6.347], [2.869, 3.189, 7.578], [6.236, 9.556, 17.278], [0.127, 3.354, 7.881], [2.948, 6.86, 11.611], [7.943, 5.652, 6.299], [7.91, 9.407, 5.479], [9.196, 6.728, 11.608], [6.96, 10.434, 7.658], [2.756, 7.889, 10.39], [5.672, 6.67, 7.942], [6.789, 10.482, 6.038], [5.194, 10.15, 5.797], [2.176, 10.355, 9.777], [5.408, 0.372, 15.099], [5.534, 3.272, 6.704], [9.932, 8.161, 11.829], [0.074, 8.82, 6.002], [6.182, 8.06, 8.638], [6.534, 6.389, 6.611], [7.602, 4.289, 5.426], [2.514, 9.981, 6.096], [3.943, 3.288, 6.348], [4.77, 10.338, 10.415], [9.007, 8.393, 6.204], [5.281, 0.193, 11.93], [3.984, 0.674, 7.953], [2.973, 6.073, 6.516], [8.116, 2.613, 7.329], [3.692, 1.853, 5.594], [0.29, 3.478, 11.577], [1.807, 4.328, 9.624], [9.042, 3.619, 8.177], [3.614, 4.779, 5.694], [7.008, 1.477, 5.393], [4.284, 6.072, 11.138], [8.846, 6.849, 5.652], [1.679, 5.829, 11.72], [8.354, 10.461, 15.935], [8.65, 8.45, 7.803], [5.913, 5.393, 8.91], [3.61, 0.571, 9.512], [9.1, 1.471, 11.351], [9.261, 3.084, 11.248], [4.088, 2.765, 11.383], [5.559, 5.27, 10.532], [7.822, 5.995, 13.807], [5.322, 3.717, 10.931], [7.038, 2.917, 6.163], [7.927, 9.834, 9.933], [1.665, 5.462, 7.268], [4.549, 1.58, 12.379], [0.472, 5.977, 24.6], [9.83, 4.272, 14.873], [0.037, 2.406, 19.124], [8.112, 7.718, 22.592], [5.392, 0.723, 22.787], [5.775, 4.199, 14.568], [8.157, 2.466, 24.546], [10.449, 9.3, 17.279], [0.467, 2.477, 24.605], [5.264, 9.697, 18.981], [2.741, 7.748, 20.307], [2.625, 4.248, 20.432], [3.73, 7.311, 16.878], [0.465, 9.479, 24.607], [6.865, 4.217, 24.173], [7.674, 7.8, 20.519], [1.187, 0.641, 19.036], [0.529, 10.166, 14.77], [4.072, 5.961, 20.969], [5.355, 2.69, 17.012], [8.113, 4.215, 22.588], [8.157, 9.463, 24.552], [5.392, 4.222, 22.783], [1.614, 7.728, 24.178], [0.142, 0.725, 22.789], [2.637, 0.68, 20.466], [2.862, 7.734, 22.591], [3.994, 2.515, 20.966], [1.949, 7.507, 15.767], [8.112, 0.714, 22.593], [5.392, 7.726, 22.785], [1.002, 7.554, 19.001], [6.626, 0.962, 16.498], [0.14, 7.727, 22.791], [4.276, 2.473, 23.072], [6.863, 7.718, 24.176], [6.739, 2.504, 20.74], [4.004, 9.427, 20.865], [1.612, 0.727, 24.181], [8.162, 5.962, 24.546], [9.528, 2.472, 23.075], [3.56, 8.808, 18.251], [5.716, 2.471, 24.6], [2.908, 9.479, 24.551], [4.013, 4.131, 18.967], [9.282, 4.317, 18.988], [5.258, 2.534, 19.287], [0.018, 9.429, 19.328], [7.9, 4.206, 20.471], [4.034, 0.888, 19.01], [5.869, 7.694, 19.401], [7.897, 0.808, 20.421], [2.863, 4.225, 22.587], [2.913, 5.978, 24.542], [2.91, 2.48, 24.549], [9.53, 5.971, 23.074], [1.173, 4.434, 18.786], [4.826, 8.218, 15.361], [6.451, 4.3, 18.948], [9.526, 9.474, 23.078], [6.861, 0.718, 24.178], [9.217, 9.455, 20.918], [5.719, 5.971, 24.597], [4.28, 5.974, 23.069], [6.766, 5.922, 20.756], [0.142, 4.222, 22.789], [1.43, 5.949, 20.817], [8.988, 7.488, 19.022], [1.617, 4.225, 24.176], [4.275, 9.475, 23.076], [5.715, 9.47, 24.604], [2.863, 0.732, 22.594], [10.138, 0.276, 16.277], [8.044, 4.123, 14.796], [0.016, 5.944, 19.492], [5.277, 5.844, 19.333], [0.309, 7.995, 13.173], [6.747, 9.656, 20.488], [1.734, 8.574, 14.291], [6.606, 1.081, 18.666], [1.51, 2.548, 20.539], [3.417, 6.478, 18.763], [2.922, 7.649, 13.028], [3.032, 9.932, 14.499], [1.482, 4.039, 15.968], [9.231, 0.716, 18.915], [1.516, 9.367, 20.7], [7.452, 4.97, 16.346], [0.158, 1.999, 16.975], [5.413, 4.472, 16.289], [5.043, 9.463, 12.941], [3.681, 5.257, 16.101], [9.303, 2.472, 20.858], [5.542, 6.287, 17.348], [7.686, 2.377, 15.338], [7.596, 7.716, 16.158], [9.305, 5.898, 20.989]]}, "structure_after_r2SCAN": {"cell_angstrom": [10.5, 10.5, 30.0], "elements": "O O Si O O Si O O O O Si Si O Si O O Si Si Si O Si O O O Si Si O O O O Si Si O O O O Si O O O O O Si O Si Si O Si O O O O Si O O O O O O O O Si O Si Si Si O O Si O O O O O Hf O O O O O O Hf Hf Hf Hf O Hf Hf O O O O O O O Hf O Hf O O O O O O Hf O Hf Hf O O Hf O Hf O O O O O Hf Hf Hf O O Hf O O O Hf O O O Hf Hf O O Hf O O O O Hf Hf O O Nb Nb Nb Nb O O Nb O O O O O Ba O O O O Nb O O O O O Ba O", "tags": "1001110011011110011100101001010001101000000101000011000101100111111101012112212121111221111122222121122112221122212211111111222211122122121122221111111111111111111111111", "positions_angstrom": [[8.649, 3.913, 12.228], [4.109, 6.675, 7.522], [1.584, 4.051, 8.046], [9.078, 9.305, 12.185], [7.012, 5.745, 11.276], [1.763, 4.24, 11.186], [2.352, 7.379, 5.769], [8.678, 5.124, 7.663], [3.537, 2.042, 10.05], [8.839, 3.456, 9.754], [1.629, 8.667, 6.49], [8.301, 5.609, 12.219], [0.491, 8.503, 10.638], [1.798, 8.726, 9.703], [7.004, 0.496, 11.981], [1.655, 8.47, 8.116], [7.398, 9.168, 8.579], [5.02, 9.233, 14.308], [8.37, -0.025, 11.336], [2.979, 3.514, 12.035], [3.836, 0.393, 6.347], [2.869, 3.189, 7.578], [6.852, 9.136, 16.736], [0.127, 3.354, 7.881], [3.081, 6.823, 11.572], [7.943, 5.652, 6.299], [7.91, 9.407, 5.479], [9.383, 6.644, 11.574], [6.96, 10.434, 7.658], [2.91, 7.722, 10.255], [5.672, 6.67, 7.942], [6.789, 10.482, 6.038], [5.194, 10.15, 5.797], [2.34, 10.247, 9.855], [5.922, -0.005, 14.714], [5.534, 3.272, 6.704], [10.116, 8.063, 11.951], [0.074, 8.82, 6.002], [6.182, 8.06, 8.638], [6.534, 6.389, 6.611], [7.602, 4.289, 5.426], [2.514, 9.981, 6.096], [3.943, 3.288, 6.348], [4.986, 10.41, 10.311], [9.007, 8.393, 6.204], [5.442, 0.137, 11.872], [3.984, 0.674, 7.953], [2.973, 6.073, 6.516], [8.116, 2.613, 7.329], [3.692, 1.853, 5.594], [0.47, 3.324, 11.461], [1.905, 4.328, 9.602], [9.042, 3.619, 8.177], [3.614, 4.779, 5.694], [7.008, 1.477, 5.393], [4.449, 6.024, 11.224], [8.846, 6.849, 5.652], [1.834, 5.755, 11.718], [9.008, 9.946, 15.592], [8.65, 8.45, 7.803], [5.913, 5.393, 8.91], [3.708, 0.536, 9.518], [9.28, 1.337, 11.257], [9.434, 2.939, 11.158], [4.214, 2.695, 11.352], [5.684, 5.226, 10.549], [8.212, 5.76, 13.792], [5.422, 3.657, 10.887], [7.038, 2.917, 6.163], [7.98, 9.771, 9.933], [1.665, 5.462, 7.268], [4.663, 1.506, 12.355], [1.402, 5.579, 24.053], [10.496, 4.07, 14.5], [0.967, 2.129, 18.588], [9.042, 7.32, 22.044], [6.322, 0.325, 22.239], [6.47, 3.666, 14.217], [9.086, 2.068, 23.998], [11.526, 9.058, 16.488], [1.396, 2.079, 24.058], [6.107, 9.246, 18.532], [3.609, 7.378, 19.788], [3.548, 3.92, 19.854], [4.297, 6.793, 16.44], [1.395, 9.082, 24.059], [7.794, 3.82, 23.626], [8.624, 7.388, 19.972], [2.062, 0.315, 18.464], [1.056, 10.413, 14.304], [5.014, 5.543, 20.451], [6.134, 2.206, 16.589], [9.042, 3.818, 22.04], [9.086, 9.065, 24.004], [6.321, 3.825, 22.236], [2.544, 7.33, 23.63], [1.071, 0.327, 22.242], [3.5, 0.325, 19.929], [3.792, 7.336, 22.043], [4.912, 2.13, 20.429], [2.48, 7.079, 15.504], [9.042, 0.317, 22.046], [6.321, 7.328, 22.238], [1.886, 7.163, 18.395], [7.297, 0.499, 16.013], [1.069, 7.33, 22.243], [5.206, 2.075, 22.525], [7.792, 7.32, 23.628], [7.686, 2.064, 20.206], [4.905, 9.006, 20.365], [2.542, 0.33, 23.633], [9.091, 5.564, 23.999], [10.457, 2.074, 22.527], [4.375, 8.292, 17.89], [6.645, 2.073, 24.053], [3.837, 9.081, 24.003], [4.935, 3.7, 18.391], [10.15, 3.98, 18.477], [6.163, 2.096, 18.803], [0.956, 9.049, 18.668], [8.785, 3.81, 19.954], [4.917, 0.45, 18.517], [6.878, 7.259, 18.774], [8.837, 0.367, 19.83], [3.793, 3.828, 22.04], [3.842, 5.58, 23.994], [3.84, 2.083, 24.001], [10.459, 5.574, 22.526], [2.053, 4.039, 18.311], [5.316, 7.787, 14.957], [7.317, 3.896, 18.484], [10.455, 9.077, 22.53], [7.791, 0.32, 23.63], [10.168, 9.082, 20.305], [6.649, 5.573, 24.05], [5.209, 5.576, 22.521], [7.67, 5.537, 20.244], [1.071, 3.824, 22.242], [2.302, 5.59, 20.296], [9.883, 7.142, 18.406], [2.547, 3.827, 23.628], [5.205, 9.077, 22.528], [6.644, 9.073, 24.056], [3.792, 0.334, 22.046], [10.692, 0.165, 15.908], [8.735, 3.708, 14.53], [0.92, 5.57, 18.946], [6.172, 5.446, 18.829], [0.368, 7.894, 13.384], [7.662, 9.229, 19.978], [1.965, 8.463, 14.4], [7.491, 0.61, 18.159], [2.456, 2.189, 19.999], [4.189, 5.951, 18.352], [2.97, 7.708, 12.9], [3.466, 9.6, 14.627], [2.311, 3.263, 14.879], [10.114, 0.241, 18.203], [2.389, 9.003, 20.093], [8.08, 4.432, 16.083], [0.844, 1.878, 16.506], [6.033, 4.002, 15.912], [5.142, 9.283, 12.67], [4.28, 4.749, 15.648], [10.226, 2.031, 20.266], [6.187, 5.844, 16.843], [8.588, 1.888, 14.958], [8.37, 7.268, 15.914], [10.192, 5.583, 20.428]]}, "run_times": ["melt and quench of 2 cells with the learned potential PET-MAD, 64 runs (169 atoms): 2,236 to 5,344 s each on 4 vCPUs (AMD EPYC, Intel Xeon).", "r²SCAN relaxation, 127 runs (169 atoms): 127 to 1,087 s each on 16 vCPUs (AMD EPYC, Intel Xeon).", "HSE06 single point, 4 runs (169 atoms): 777 to 958 s each on 16 vCPUs (Intel Xeon)."]}